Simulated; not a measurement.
{"material": "amorphous SiO₂/largely crystalline HfO₂ with an oxide layer of 75% Sn and 25% Lu", "family": "dipole layers between amorphous silica and largely crystalline hafnia", "design": {"dopant": "Lu", "codopant": "Sn", "share": 75}, "added_cations_1e14_per_cm2": {"Lu": 1.81, "Sn": 5.44}, "method": "Learned potentials made this structure. NEP89 quenched the two films, and PET-MAD relaxed them, and then, with every mass set to 25 u, melted the middle of the stack at 5000 K, held it at 3200 K for 4.5 ps, cooled it to 1400 K in 9 ps and then to 100 K, and relaxed it. r²SCAN at 500 eV (PAW, Γ point, dipole correction) then relaxed it for up to 12 steps, towards 0.12 eV/Å. Atoms tagged 0 stayed where the potentials put them, and those tagged 2 moved as one body. The undoped stacks' and crystalline oxides' values were calculated beforehand in the DFT code, with the same PAW files. A threshold shift is the vacuum step of a blank, which is the same stack with a layer of HfO₂, less this stack's.", "check_against_measurements": "This method missed its check: for six elements, differences between mean shifts were 0.32 V off, where 0.25 was allowed and predicting no change gives 0.44. That supports a large change's direction, and not its size. The other quantities are unchecked. No measured shift was compared for Lu. No measured shift was compared for Sn.", "limits": "There is no silicon channel, gate metal or fixed charge, and the layer was put at the interface by hand. The potentials have no explicit long-range electrostatics. PET-MAD's energies favour large dipoles more than r²SCAN's do, so it probably exaggerates differences between layers. The slab's free faces can set its gap. The melt's height is fixed by an assumed volume for each oxide, which the added thickness mostly repeats.", "note": "This is one small glass. Its step scatters from glass to glass by 0.6 to 1.2 V, depending on the layer, so only the mean of many is a prediction. A state's shares are as the DFT code divides it among the atoms, and another division would give other shares.", "zero_of_the_shifts": "The blank only adds HfO₂ to HfO₂, which should shift nothing, yet its vacuum step lies 0.26 ± 0.05 V from that of the stack with no layer, for an unknown cause. So the zero of these shifts is unsure by about that much, and those from the blank were mostly more negative than the measured ones. This layer's mean shift is negative from the blank and positive from the stack with no layer, so the calculation doesn't show which way it moves a threshold.", "threshold_shift_of_all_cells_V": {"mean": -0.09, "standard_error": 0.071, "cells": 122, "mean_from_the_stack_with_no_layer": 0.162}, "r2SCAN": {"vacuum_step_hafnia_less_silica_eV": -1.754, "slab_gap_eV": 2.584, "highest_filled_state_shares": {"O": 0.95, "Si": 0.02, "Hf": 0.0, "Sn": 0.02, "Lu": 0.0}, "lowest_empty_state_shares": {"O": 0.57, "Si": 0.05, "Hf": 0.03, "Sn": 0.35, "Lu": 0.0}, "threshold_shift_V": 0.205, "largest_force_left_eV_per_angstrom": 0.687, "dopants": {"Lu": {"effective_coordination_number": 5.6, "oxygen_bond_angstrom": 2.201, "share_of_its_oxygens_on_Si": 0.09, "share_of_its_oxygens_on_Hf": 0.91}, "Sn": {"effective_coordination_number": 4.74, "oxygen_bond_angstrom": 2.008, "share_of_its_oxygens_on_Si": 0.71, "share_of_its_oxygens_on_Hf": 0.25}}, "Si_O_Si_bridges": 38, "oxygens_on_one_Si": 20, "O_O_bonds": 0}, "structure_from_the_learned_potentials": {"cell_angstrom": [10.5, 10.5, 29.0], "elements": "O O Si O O O O O O O Si O O O Si Si O O Si Si O O Si Si O O Si O Si Si O Si Si Si Si Si O Si Si O Si O Si O O O O O Si O O O O O O Si O O O O O O O Si O O Si O O O O O Hf O O Hf O O O O O Hf Hf Hf O Hf O O O O Hf O O O Hf O O Hf Hf O O O O O O O Hf O O O Hf Hf Hf O O O O O O O O Hf O O O Hf Hf Hf O Hf O Hf O O Hf O O O O Hf Hf Hf O O O O O Sn Sn O O Sn O O O O O O O Sn O O Sn Lu O Sn Lu", "tags": "01011101001011010000100101111100011100000000010100001111011111011111100021121221221111222221221111221121121221112112212122112112122221121122122111111111111111111111111", "positions_angstrom": [[8.918, 8.432, 8.196], [1.341, 9.265, 15.3], [9.775, 1.052, 6.963], [7.836, 10.161, 9.946], [9.609, 8.415, 10.762], [5.576, 0.456, 10.933], [4.837, 8.443, 7.794], [7.34, 7.558, 9.99], [6.283, 1.078, 8.41], [0.777, 1.049, 6.375], [6.03, 5.348, 15.513], [5.702, 6.305, 5.366], [1.043, 9.825, 9.762], [4.993, 6.523, 9.791], [7.134, 6.383, 6.238], [4.119, 10.277, 11.163], [3.78, 4.45, 5.111], [2.109, 9.531, 5.25], [1.842, 8.138, 6.092], [5.511, 2.351, 7.765], [5.336, 5.898, 14.124], [2.535, 3.349, 7.065], [4.111, 5.93, 5.762], [8.084, 3.809, 10.275], [6.579, 3.515, 7.542], [1.372, 7.144, 10.39], [0.632, 0.908, 9.678], [3.458, 0.773, 14.66], [0.704, 8.596, 10.771], [8.421, 8.676, 9.706], [4.159, 5.885, 7.386], [8.142, 3.76, 7.264], [2.794, 3.078, 8.634], [8.642, 3.496, 15.103], [2.859, 1.639, 13.338], [0.672, 5.217, 14.312], [8.94, 2.442, 6.663], [2.239, 0.499, 5.949], [9.228, 8.556, 6.606], [8.087, 7.658, 5.836], [5.133, 6.892, 8.229], [8.111, 5.044, 6.239], [3.501, 2.99, 5.8], [4.367, 2.756, 8.833], [4.866, 2.257, 6.29], [1.863, 1.843, 9.154], [2.849, 6.98, 5.443], [6.979, 4.956, 10.626], [3.508, 9.333, 8.124], [3.264, 0.193, 7.23], [6.653, 6.576, 7.78], [2.259, 8.384, 7.661], [3.687, 8.059, 14.676], [0.209, 10.248, 18.096], [3.649, 3.077, 13.233], [5.018, 0.433, 15.148], [0.204, 7.961, 6.148], [2.377, 4.326, 9.668], [7.416, 2.314, 10.399], [6.136, 7.012, 12.124], [4.086, 8.954, 12.116], [10.047, 7.746, 18.656], [8.663, 4.085, 8.775], [6.792, 0.883, 9.954], [3.639, 9.795, 9.672], [0.852, 4.532, 12.744], [6.394, 6.47, 10.684], [3.171, 0.876, 11.92], [8.754, 2.616, 13.755], [9.102, 10.183, 6.354], [2.8, 1.732, 5.018], [9.939, 0.973, 8.583], [10.418, 7.982, 23.556], [5.782, 10.366, 13.883], [8.514, 2.564, 19.497], [6.918, 2.734, 23.558], [5.346, 2.677, 19.452], [1.671, 4.027, 23.93], [3.418, 1.258, 22.168], [6.112, 6.638, 16.526], [10.416, 9.233, 21.972], [3.418, 2.732, 23.556], [4.971, 1.21, 18.094], [0.071, 9.158, 19.899], [8.927, 7.312, 16.33], [1.68, 6.351, 18.643], [8.668, 1.588, 23.982], [3.418, 6.509, 22.17], [6.919, 6.508, 22.17], [8.667, 9.277, 23.93], [8.668, 5.396, 22.457], [1.781, 7.893, 19.991], [10.419, 6.511, 22.166], [1.667, 1.586, 23.98], [1.693, 1.274, 18.712], [7.151, 8.049, 18.372], [5.158, 5.061, 20.375], [10.392, 3.748, 19.786], [3.418, 7.982, 23.557], [5.168, 1.586, 23.982], [1.711, 10.435, 20.304], [0.083, 2.297, 18.205], [10.418, 1.26, 22.169], [9.354, 3.925, 11.242], [6.937, 4.983, 18.343], [5.169, 6.836, 23.982], [6.782, 9.417, 19.81], [6.917, 9.232, 21.973], [10.417, 3.983, 21.976], [3.203, 10.338, 18.056], [8.816, 1.21, 17.813], [10.332, 8.667, 16.616], [6.92, 7.981, 23.557], [1.618, 5.125, 20.36], [3.345, 5.249, 18.449], [5.164, 4.027, 23.93], [8.665, 4.028, 23.932], [2.005, 4.949, 15.18], [6.918, 1.259, 22.17], [5.087, 9.628, 16.302], [8.67, 6.836, 23.982], [5.168, 0.146, 22.457], [8.724, 10.056, 20.251], [1.673, 2.644, 20.175], [3.418, 3.982, 21.972], [3.462, 3.796, 19.805], [6.976, 3.817, 19.893], [1.667, 0.147, 22.455], [5.008, 0.018, 20.151], [5.168, 5.397, 22.458], [5.167, 9.276, 23.93], [8.667, 0.148, 22.457], [6.918, 3.981, 21.974], [3.257, 2.403, 18.203], [3.529, 9.006, 19.832], [1.666, 9.277, 23.928], [7.43, 4.573, 15.278], [8.737, 5.1, 20.313], [3.418, 9.231, 21.973], [10.418, 2.732, 23.558], [3.079, 8.841, 16.476], [1.667, 5.397, 22.458], [1.667, 6.836, 23.982], [0.455, 6.809, 14.118], [9.971, 4.465, 15.07], [0.076, 5.094, 18.281], [1.187, 9.054, 12.246], [5.477, 8.313, 13.404], [7.159, 8.469, 16.319], [5.435, 1.592, 16.203], [5.242, 7.991, 20.126], [1.979, 8.001, 13.629], [3.686, 7.823, 18.111], [8.624, 9.949, 16.606], [1.28, 1.889, 13.564], [7.121, 8.121, 14.426], [6.904, 0.478, 18.43], [4.811, 4.373, 15.982], [1.518, 7.515, 16.979], [3.726, 4.727, 14.285], [2.939, 6.184, 12.735], [0.049, 1.337, 11.095], [1.933, 5.457, 11.18], [5.279, 6.402, 18.594], [8.562, 2.496, 16.392], [10.275, 2.67, 12.481], [8.693, 6.156, 18.118]]}, "structure_after_r2SCAN": {"cell_angstrom": [10.5, 10.5, 29.0], "elements": "O O Si O O O O O O O Si O O O Si Si O O Si Si O O Si Si O O Si O Si Si O Si Si Si Si Si O Si Si O Si O Si O O O O O Si O O O O O O Si O O O O O O O Si O O Si O O O O O Hf O O Hf O O O O O Hf Hf Hf O Hf O O O O Hf O O O Hf O O Hf Hf O O O O O O O Hf O O O Hf Hf Hf O O O O O O O O Hf O O O Hf Hf Hf O Hf O Hf O O Hf O O O O Hf Hf Hf O O O O O Sn Sn O O Sn O O O O O O O Sn O O Sn Lu O Sn Lu", "tags": "01011101001011010000100101111100011100000000010100001111011111011111100021121221221111222221221111221121121221112112212122112112122221121122122111111111111111111111111", "positions_angstrom": [[8.918, 8.432, 8.196], [2.179, 9.16, 15.133], [9.775, 1.052, 6.963], [7.947, 10.196, 9.95], [9.714, 8.402, 10.744], [5.675, 0.364, 10.885], [4.837, 8.443, 7.794], [7.403, 7.591, 10.039], [6.283, 1.078, 8.41], [0.777, 1.049, 6.375], [6.608, 5.037, 15.176], [5.702, 6.305, 5.366], [1.102, 9.848, 9.743], [5.035, 6.507, 9.796], [7.134, 6.383, 6.238], [4.163, 10.348, 11.092], [3.78, 4.45, 5.111], [2.109, 9.531, 5.25], [1.842, 8.138, 6.092], [5.511, 2.351, 7.765], [6.201, 5.263, 13.628], [2.535, 3.349, 7.065], [4.111, 5.93, 5.762], [8.109, 3.843, 10.29], [6.579, 3.515, 7.542], [1.531, 7.193, 10.29], [0.64, 0.915, 9.668], [4.011, 1.366, 14.253], [0.811, 8.598, 10.751], [8.5, 8.691, 9.721], [4.159, 5.885, 7.386], [8.142, 3.76, 7.264], [2.794, 3.078, 8.634], [9.235, 3.268, 15.058], [3.171, 1.996, 12.979], [1.131, 5.24, 14.228], [8.94, 2.442, 6.663], [2.239, 0.499, 5.949], [9.228, 8.556, 6.606], [8.087, 7.658, 5.836], [5.133, 6.892, 8.229], [8.111, 5.044, 6.239], [3.501, 2.99, 5.8], [4.367, 2.756, 8.833], [4.866, 2.257, 6.29], [1.856, 1.861, 9.153], [2.849, 6.98, 5.443], [7.036, 5.016, 10.697], [3.508, 9.333, 8.124], [3.264, 0.193, 7.23], [6.653, 6.576, 7.78], [2.259, 8.384, 7.661], [4.388, 7.717, 14.491], [1.042, 9.749, 17.816], [3.848, 3.438, 12.584], [5.431, 0.74, 14.8], [0.204, 7.961, 6.148], [2.375, 4.346, 9.599], [7.419, 2.349, 10.403], [6.019, 7.21, 12.08], [4.113, 9.198, 12.298], [10.714, 7.26, 18.376], [8.663, 4.085, 8.775], [6.87, 0.896, 9.927], [3.664, 9.718, 9.69], [1.007, 4.766, 12.597], [6.432, 6.52, 10.716], [3.258, 1.066, 11.644], [9.211, 2.454, 13.699], [9.102, 10.183, 6.354], [2.8, 1.732, 5.018], [9.939, 0.973, 8.583], [11.184, 7.515, 23.28], [6.226, 10.604, 13.56], [9.21, 2.108, 19.245], [7.683, 2.268, 23.282], [6.1, 2.267, 19.107], [2.436, 3.561, 23.654], [4.183, 0.792, 21.893], [6.746, 6.399, 16.105], [11.182, 8.767, 21.696], [4.183, 2.266, 23.28], [5.688, 0.858, 17.664], [0.807, 8.675, 19.583], [9.632, 6.884, 15.986], [2.448, 5.907, 18.366], [9.434, 1.122, 23.706], [4.183, 6.043, 21.894], [7.684, 6.042, 21.894], [9.432, 8.811, 23.654], [9.434, 4.93, 22.182], [2.533, 7.446, 19.696], [11.184, 6.045, 21.89], [2.432, 1.12, 23.704], [2.449, 0.809, 18.502], [7.826, 7.686, 18.035], [5.921, 4.626, 20.096], [11.16, 3.297, 19.538], [4.184, 7.516, 23.281], [5.933, 1.12, 23.706], [2.438, 9.973, 20.071], [0.809, 1.803, 18.031], [11.183, 0.794, 21.894], [9.408, 3.965, 11.221], [7.697, 4.631, 18.086], [5.934, 6.37, 23.706], [7.515, 9.017, 19.526], [7.682, 8.766, 21.698], [11.182, 3.517, 21.7], [3.994, 9.899, 17.966], [9.55, 0.788, 17.595], [11.116, 8.241, 16.213], [7.685, 7.515, 23.281], [2.358, 4.687, 20.075], [4.112, 4.824, 18.206], [5.929, 3.561, 23.655], [9.43, 3.562, 23.656], [2.55, 4.822, 14.865], [7.684, 0.793, 21.894], [5.201, 9.929, 15.836], [9.436, 6.37, 23.706], [5.933, -0.32, 22.181], [9.477, 9.647, 19.923], [2.452, 2.202, 19.938], [4.183, 3.516, 21.696], [4.238, 3.348, 19.523], [7.714, 3.417, 19.614], [2.432, -0.32, 22.179], [5.799, -0.423, 19.969], [5.933, 4.93, 22.182], [5.932, 8.81, 23.654], [9.432, -0.319, 22.181], [7.683, 3.515, 21.698], [3.96, 1.979, 17.913], [4.296, 8.568, 19.605], [2.431, 8.811, 23.652], [7.982, 4.242, 15.303], [9.521, 4.63, 20.023], [4.183, 8.765, 21.697], [11.183, 2.266, 23.282], [3.804, 8.512, 16.294], [2.432, 4.931, 22.182], [2.432, 6.37, 23.706], [1.082, 6.898, 14.272], [10.486, 4.38, 15.017], [0.892, 4.596, 17.979], [1.331, 8.959, 12.237], [5.89, 8.649, 13.319], [8.006, 8.053, 16.049], [6.157, 1.676, 15.916], [6.022, 7.551, 19.85], [2.615, 8.072, 13.379], [4.443, 7.409, 17.842], [9.438, 9.542, 16.344], [1.621, 2.181, 13.364], [7.592, 8.277, 14.206], [7.572, 0.036, 18.053], [5.206, 4.379, 15.688], [2.232, 7.171, 16.753], [4.273, 4.844, 13.908], [3.316, 6.272, 12.502], [0.03, 1.277, 11.094], [2.157, 5.537, 11.07], [6.04, 6.008, 18.28], [9.292, 2.218, 16.296], [10.551, 2.795, 12.317], [9.524, 5.614, 17.723]]}, "run_times": ["melt and quench of 2 cells with the learned potential PET-MAD, 64 runs (167 atoms): 2,305 to 6,877 s each on 4 vCPUs (AMD EPYC, Intel Xeon).", "r²SCAN relaxation, 128 runs (167 atoms): 154 to 1,148 s each on 16 vCPUs (AMD EPYC, Intel Xeon).", "HSE06 single point, 4 runs (167 atoms): 559 to 958 s each on 16 vCPUs (AMD EPYC, Intel Xeon)."]}